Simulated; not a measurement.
{"formula": "Cs2Cu(SeO4)2", "space_group": "P-1", "property": "electric field gradients and quadrupole couplings", "method": {"name": "r²SCAN+U (U = 3 eV on Cu)", "program": "dft", "known_error": "In our tests on 74 crystals, none a known magnet or with a U, 83 quadrupole couplings lay typically 10% from the measured ones, but small ones can be far off, and in four salts with nearly degenerate d orbitals Fe's Mössbauer splittings were mostly 1.6 to 3 times too large."}, "notes": ["The gradients are for atoms at rest. Vzz is the tensor's principal value of largest size. A coupling is the size of eQVzz/h, for the isotope's tabulated quadrupole moment Q (Stone, IAEA, INDC(NDS)-0833, 2021). A site's number counts its element's sites in the structure's order.", "The gradients are those of the magnetic state, whose order, uneven filling of the orbitals or slight distortion can give a site a gradient or an asymmetry that the structure's symmetry forbids. Where it makes a site's atoms differ, the largest is given. An NQR line leaves out the hyperfine field of that order, which would split it.", "The remaining notes are on the crystal's structure and ground state.", "In our tests on ten oxides and oxychlorides of divalent Cu, the gap in r²SCAN with a U missed measured ones by 0.4 eV on average, and was from 1.0 too narrow to 0.4 too wide.", "r²SCAN+U can choose the wrong magnetic order, or give one to a crystal that really has none."], "caution": "Some of these results are doubtful; see the notes after them.", "structure": {"cell": {"a": 4.994, "b": 7.964, "c": 7.775, "alpha": 73.24, "beta": 77.82, "gamma": 68.99}, "sites": [["Cs", "2i", 0.3542, 0.3275, 0.2943], ["Cu", "1a", 0, 0, 0], ["Se", "2i", 0.4115, 0.2242, 0.8096], ["O", "2i", 0.2034, 0.1658, 1.0018], ["O", "2i", 0.2666, 0.4395, 0.7088], ["O", "2i", 0.2848, 0.7828, 0.1239], ["O", "2i", 0.463, 0.0846, 0.6803]], "relaxed_in": "r²SCAN+U (U = 3 eV on Cu)", "starting_structure": "a guess, made by putting other elements into another crystal's structure, and relaxing or resizing it with learned potentials"}, "values": {"sites": {"Cs": {"Vzz_1e21_V_per_m2": 7.05, "asymmetry": 0.87, "isotope": "133Cs", "quadrupole_coupling_size_MHz": 0.585, "highest_NQR_line_MHz": 0.115}, "Cu": {"Vzz_1e21_V_per_m2": -9.36, "asymmetry": 0.07, "Vzz_axis": "at 86° to its shortest bond (to O)", "isotope": "63Cu", "quadrupole_coupling_size_MHz": 49.8, "highest_NQR_line_MHz": 24.9}, "Se": {"Vzz_1e21_V_per_m2": -5.23, "asymmetry": 0.85}, "O1": {"Vzz_1e21_V_per_m2": 16.3, "asymmetry": 0.48, "isotope": "17O", "quadrupole_coupling_size_MHz": 10.1, "highest_NQR_line_MHz": 2.91}, "O2": {"Vzz_1e21_V_per_m2": 17.5, "asymmetry": 0.02, "isotope": "17O", "quadrupole_coupling_size_MHz": 10.8, "highest_NQR_line_MHz": 3.25}, "O3": {"Vzz_1e21_V_per_m2": 16.6, "asymmetry": 0.24, "isotope": "17O", "quadrupole_coupling_size_MHz": 10.3, "highest_NQR_line_MHz": 3.05}, "O4": {"Vzz_1e21_V_per_m2": 17.7, "asymmetry": 0.11, "isotope": "17O", "quadrupole_coupling_size_MHz": 11.0, "highest_NQR_line_MHz": 3.28}}}, "ground_state": {"method": "r²SCAN+U", "program": "dft", "energy_above_hull_meV_per_atom": 0, "magnetic_order": "antiferromagnetic"}, "notes_on_the_results": {"notes": ["By Löwdin's projections, Cu's d orbitals hold 9.26 electrons, and dxy + dx²−y² − (dxz + dyz)/2 − dz² is −0.64, with z along the axis of Vzz. These counts move charge from anions to cations, so they compare only between sites with like neighbours, and to about 0.03 electron. A positive imbalance makes Vzz more positive, but uneven p orbitals, which aren't counted, often outweigh it.", "Where the asymmetry is near 1, Vzz's sign and axis say little.", "The remaining notes are on the crystal's structure and ground state.", "The electrons with a U may settle in several states, and this is the lowest that a search found in this cell."]}, "run_times": {"this_property": ["r²SCAN+U single point with electric field gradients (26 atoms, 84 k-points, spin-polarised): 2.4 min on 16 vCPUs (Intel Xeon).", "r²SCAN+U single point (26 atoms, 84 k-points, spin-polarised): 42 s on 16 vCPUs (AMD EPYC).", "Together these used 50 vCPU-minutes."]}}